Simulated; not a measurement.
{"formula": "DyIrGe", "space_group": "Pnma", "property": "Mössbauer parameters", "of": {"nucleus": "193Ir"}, "method": {"name": "r²SCAN", "program": "our DFT code", "known_error": "These runs use's own PAW data, which differ from the ground state's."}, "notes": ["Spin–orbit coupling is left out, which can move the gradients at and beside Ir. In our tests it moved some heavy elements' by next to nothing, and Bi's in Bi₂Se₃ by over half.", "Where the asymmetry is near 1, the signs and Vzz's axis say little.", "The remaining notes are on the crystal's structure and ground state.", "Dy is calculated as trivalent, with its 4f electrons held in the core, so their moment and levels are left out. Its PAW file is pslibrary's, regenerated with an added f projector that was set by agreement with VASP.", "The ground state's values with spin–orbit coupling are our DFT code's without it, plus the changes that VASP finds in r²SCAN, since our DFT code can't add it with our PAW files that hold 4f electrons in the core."], "values": {"sites": {"Ir": {"isomer_shift_mm_per_s": 0.0, "quadrupole_splitting_mm_per_s": 2.42, "Vzz_1e21_V_per_m2": 14.0, "asymmetry": 0.89, "Vzz_axis": "at 19° to its shortest bond (to Ge)"}}}, "structure": {"cell": {"a": 6.861, "b": 4.289, "c": 7.561}, "sites": [["Dy", "4c", 0.0034, 0.25, 0.1922], ["Ir", "4c", 0.1598, 0.25, 0.5657], ["Ge", "4c", 0.2929, 0.25, 0.8904]], "relaxed_in": "r²SCAN", "starting_structure": "a calculated one from the Materials Project"}, "ground_state": {"method": "r²SCAN", "program": "our DFT code", "energy_above_hull_meV_per_atom": 0, "magnetic_order_without_4f_moments": "none"}, "notes_on_the_results": {"notes": ["The parameters are for atoms at rest. Velocities are for the γ ray of 73 keV. The splitting has the sign of eQVzz, for the ground level's tabulated quadrupole moment Q of +751 mb (Stone, IAEA, INDC(NDS)-0833, 2021).", "By Löwdin's projections in our DFT code, Ir's d orbitals hold 8.06 electrons, and dxy + dx²−y² − (dxz + dyz)/2 − dz² is +0.07, with z along the axis of Vzz. These counts move charge from anions to cations, so they compare only between sites with like neighbours, and to about 0.03 electron. A positive imbalance makes Vzz more positive, but uneven p orbitals, which aren't counted, often outweigh it.", "The isomer shift is against Ir metal, from the density at the nucleus by a straight line that is fitted to the measured shifts of 7 sites. So few sites make the known error itself unsure, and five of them are complex ions, which we calculated in salts of our own choice. Any hyperfine field from the 4f moments of Dy is left out."]}, "run_times": {"this_property": ["Our DFT code, r²SCAN single point with electric field gradients (12 atoms, 840 k-points): 2.4 min on 4 vCPUs (Intel Xeon).", "Our DFT code, r²SCAN single point with electric field gradients on a coarser k-mesh as a check (12 atoms, 400 k-points): 85 s on 4 vCPUs (Intel Xeon).", "Our DFT code, r²SCAN single point (12 atoms, 400 k-points): 14 s on 16 vCPUs (AMD EPYC).", "Together these used 19 vCPU-minutes."]}}